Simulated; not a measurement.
{"formula": "TbNi(SO4)(OH)3", "space_group": "P2_12_12_1", "property": "piezoelectric response", "method": {"name": "r²SCAN+U (U = 2.4 eV on Ni), from the Berry phases and stresses of strained cells, the Born charges and the vibrations at Γ, at 0 K, with those charges from Berry phases, and with the electronic permittivity in HSE06, in its magnetic order", "program": "our DFT code", "known_error": "In our tests of r²SCAN on three crystals like wurtzite, d₃₃ was 2 to 20% from the measured one, and a soft crystal's coefficients, or those whose electrons' and atoms' parts largely cancel, can be much further off; none of those tests used our PAW files with 4f in the core or was on a magnet."}, "notes": ["Perturbation theory here doesn't take r²SCAN with spin, so the electronic permittivity, on which k² and g rest in part, is HSE06's. In our tests HSE06's electronic permittivity was 5% below the measured one in MnO, and 7 to 25% below PBEsol+U's in four oxides. The H nuclei's zero-point motion is left out, and can change the response greatly where a hydrogen bond is short or a group of atoms turns easily.", "The coefficients are the independent ones of one domain, in Voigt's notation, with x along a and y in the plane of a and b. e is for a held strain, and d for a free crystal. Both change sign in the inverted crystal.", "The remaining notes are on the crystal's structure and ground state.", "A real form can lie above another if it is made at high pressure or temperature. DFT can also misrank two forms, as r²SCAN puts rutile above anatase, and hcp Co above bcc.", "Tb is calculated as trivalent, with its 4f electrons held in the core, so their moment and levels are left out. Its PAW file is pslibrary's, regenerated with an added f projector that was set by agreement with VASP.", "Tb's filled 4f level can really lie above the anions' bands, and narrow the gap greatly.", "In our tests on oxides of divalent Mn or Ni, the gap in r²SCAN with a U was mostly too narrow, by up to 1.8 eV.", "r²SCAN+U can choose the wrong magnetic order, or give one to a crystal that really has none."], "caution": "The crystal's structure or ground state is in some doubt; see the notes after the results.", "values": {"largest_longitudinal_e_C_per_m2": 0.11, "largest_longitudinal_d_pC_per_N": 1.6, "largest_shear_d_pC_per_N": 3.9, "size_of_hydrostatic_d_pC_per_N": 0.0, "largest_longitudinal_g_mV_m_per_N": 24.0, "largest_thickness_coupling_k2_percent": 0.2, "largest_shear_thickness_coupling_k2_percent": 0.6, "largest_clamped_film_e31f_C_per_m2": 0.12, "largest_harvesting_figure_GPa": 0.21, "e_C_per_m2": {"e14": -0.12, "e25": -0.11, "e36": -0.06}, "d_pC_per_N": {"d14": -3.2, "d25": -3.9, "d36": -1.2}, "elastic_constants_GPa": {"C11": 126, "C12": 39.3, "C13": 20.4, "C22": 139, "C23": 22.6, "C33": 62.0, "C44": 37.0, "C55": 29.2, "C66": 50.1}}, "structure": {"cell": {"a": 6.19, "b": 6.52, "c": 13.316}, "sites": [["Tb", "4a", 0.2249, 0.1868, 0.4231], ["Ni", "4a", 0.0352, 0.2573, 0.9951], ["H", "4a", 0.0507, 0.0393, 0.6192], ["H", "4a", 0.0869, 0.9612, 0.1013], ["H", "4a", 0.1989, 0.7511, 0.3481], ["S", "4a", 0.2201, 0.525, 0.6823], ["O", "4a", -0.002, 0.9389, 0.8059], ["O", "4a", 0.0068, 0.562, 0.9474], ["O", "4a", 0.0244, 0.9541, 0.035], ["O", "4a", 0.1327, 0.6353, 0.1449], ["O", "4a", 0.1984, 0.3971, 0.2785], ["O", "4a", 0.2067, 0.8271, 0.4099], ["O", "4a", 0.2166, 0.6986, 0.6077]], "relaxed_in": "r²SCAN+U (U = 2.4 eV on Ni)", "starting_structure": "a measured one from the Crystallography Open Database"}, "ground_state": {"method": "r²SCAN+U", "program": "our DFT code", "energy_above_hull_meV_per_atom": 8, "magnetic_order_without_4f_moments": "ferromagnetic", "kind_of_order_is_decided_in_this_method": false}, "notes_on_the_results": {"notes": ["The longitudinal e is largest in size along (x, y, z) = (0.58, 0.58, 0.58), at −0.11 C/m². Of that, −0.09 comes from the electrons with the atoms held, and −0.02 from the atoms' shifts.", "A plate's most nearly longitudinal thickness vibration has a coupling k² of up to 0.2%, with the plate's normal along (x, y, z) = (0.53, 0.47, 0.71). Along it, the static permittivity with the cell held is 7.3, and the stiffness against stretching is 93 GPa. A shear thickness vibration's k² is up to 0.6%, with the normal along (x, y, z) = (0.73, 0.68, 0.00). Its motion is along (x, y, z) = (0.00, 0.00, 1.00), with an e of 0.12 C/m² in size and a stiffness at zero field of 32.8 GPa. The static permittivity along that normal is 7.8.", "In a film that its substrate holds in the plane, the transverse coefficient e₃₁,f, which is the charge on its faces for a stretch in the plane, is up to 0.12 C/m² in size, with the film's normal along a. With that normal, e₃₁,f is −0.12 C/m² for a stretch along (x, y, z) = (0.00, 0.71, 0.71), against +0.12 for one across that. Of the −0.12, −0.07 comes from the electrons with the atoms held, and −0.05 from the atoms' shifts. The harvesting figure e₃₁,f²/ε is up to 0.21 GPa, with the normal along a, where the film's relative permittivity is 7.4.", "In size, the largest longitudinal d is 1.6 pC/N, along (x, y, z) = (0.58, 0.58, 0.58). The largest voltage coefficient g of a plate with electrodes on its faces, which is d over the free crystal's permittivity, both along its normal, is 24.0 mV m/N, along (x, y, z) = (0.57, 0.57, 0.59). The largest shear coefficient of any cut is 3.9 pC/N in size, with the field along b, and the shear in the plane normal to the field. The crystal isn't polar, so an equal pressure on all sides gives no polarisation.", "For comparison, the crystal was relaxed again and calculated wholly in PBEsol, with a U of 6.2 eV on Ni. Its volume there is 0.3% smaller. Its gap on the k-mesh is then 3.94 eV. That gives a largest longitudinal e of 0.10 C/m² and d of 1.6 pC/N. That relaxation, and any run in PBEsol with phonons or Berry phases, count in this record's times, but not in its values.", "The remaining notes are on the crystal's structure and ground state.", "The crystal lies 8 meV per atom above another structure of this formula, a measured one (COD 1508439) in space group Pnma.", "The magnetic order is undecided, since the lowest states are too close to rank with confidence."]}, "run_times": {"this_property": ["Our DFT code, r²SCAN+U finite-difference Γ-point phonons with their ground state (52 atoms, 18 k-points, spin-polarised): 97 min on 16 vCPUs (Intel Xeon).", "Our DFT code, r²SCAN+U single point with Berry-phase polarisation, 86 runs (52 atoms, 32 k-points, spin-polarised): 53 s to 4.6 min each on 16 vCPUs (Intel Xeon), summing to 2.4 h.", "Our DFT code, HSE06 single point (52 atoms, 8 k-points, spin-polarised): 11 min on 16 vCPUs (Intel Xeon).", "Our DFT code, HSE06 DFPT permittivity and Born charges with their ground state (52 atoms, 8 k-points, spin-polarised): 49 min on 32 vCPUs (Intel Xeon).", "Our DFT code, PBEsol+U single point (52 atoms, 18 k-points, spin-polarised): 3.0 min on 4 vCPUs (Intel Xeon).", "Our DFT code, PBEsol+U single point (52 atoms, 72 k-points, spin-polarised): 2.5 min on 16 vCPUs (Intel Xeon).", "Our DFT code, PBEsol+U relaxation (52 atoms, 18 k-points, spin-polarised, 13 steps): 6.8 min on 16 vCPUs (Intel Xeon).", "Our DFT code, PBEsol+U single point with band energies, 3 runs (52 atoms, 72 k-points, spin-polarised): from 2.4 min (bands at 20 k-points) to 3.4 min (bands at 51 k-points) on 16 vCPUs (Intel Xeon), summing to 9.0 min.", "Our DFT code, PBEsol+U DFPT Γ-point phonons, permittivity and Born charges with their ground state (52 atoms, 18 k-points, spin-polarised): 2.7 h on 16 vCPUs (Intel Xeon).", "Our DFT code, PBEsol+U single point with Berry-phase polarisation, 7 runs (52 atoms, 32 k-points, spin-polarised): 3.3 to 12 min each on 16 vCPUs (Intel Xeon), summing to 37 min.", "Together these used 150 vCPU-hours."]}}